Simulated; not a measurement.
{"formula": "AgPu2O8", "space_group": "C2/m", "property": "magnetic ground state among collinear orders", "method": {"name": "r²SCAN", "program": "dft", "known_error": "On compounds of Ce, Yb and the actinides in our tests, it told rightly whether a magnet has a net moment or is an antiferromagnet in 29 of 41, and gave moments to 30 of 43 that have no magnetic order."}, "notes": ["The moments are spins alone, and a site's is that within a sphere whose radius is about 0.4 of its atom's shortest bond.", "A label such as O1 counts that element's sites, in the structure's order.", "The values with spin–orbit coupling rest on a further run, with no atom moved and the spins started along c. All the others leave it out. A small change in an actinide's spin doesn't show that the coupling matters little.", "A partly filled 5f shell has several states in r²SCAN, and a calculation can end in one that is up to 0.1 eV per atom above the lowest, with another gap and another ranking of the magnetic orders.", "The moments on plutonium are the spins alone, without the orbital moment, which opposes the spin and is usually as large or larger. The real moments on plutonium, and their order, may be quite different, or they may vanish.", "r²SCAN puts the filled 5f levels of plutonium too high and the empty ones too low, so the real gap may be much wider than r²SCAN's, as it was by 1.5 to 2 eV in our tests of three dioxides."], "caution": "Some of these results are doubtful; see the notes after them.", "structure": {"cell": {"a": 9.399, "b": 6.869, "c": 6.977, "beta": 134.27}, "sites": [["Ag", "2a", 0, 0, 0], ["Pu", "4i", 0.4956, 0, 0.2413], ["O", "4i", 0.3071, 0, 0.2903], ["O", "4i", 0.3183, 0, 0.79], ["O", "8j", 0.0076, 0.2379, 0.7624]], "relaxed_in": "r²SCAN", "starting_structure": "a calculated one from the Alexandria database"}, "values": {"magnetic_order": "antiferromagnetic", "kind_of_order_is_decided_in_this_method": true, "net_moment_μB_per_formula_unit": 0.0, "site_moments_μB": {"Ag": [0.36, -0.36], "Pu": [1.03, -1.03], "O1": [0.05, -0.05], "O2": [0.07, -0.07]}, "with_spin_orbit": {"sizes_of_spin_moments_μB": {"Ag": 0.35, "Pu": 0.96}}, "without_it_on_the_same_k_points": {"sizes_of_spin_moments_μB": {"Ag": 0.36, "Pu": 1.03}}, "list_of_orders": [{"order": "the ground state's order (spins opposed in none of the Pu–Pu pairs at 3.43 Å, all at 3.55 Å, none of the Ag–Pu pairs at 3.69 Å and none at 3.84 Å)", "energy_meV_per_magnetic_atom": -3.5}, {"order": "spins opposed in all of the Pu–Pu pairs at 3.43 Å, all at 3.55 Å, none of the Ag–Pu pairs at 3.69 Å and half at 3.84 Å", "energy_meV_per_magnetic_atom": -1.7}, {"order": "parallel spins", "energy_meV_per_magnetic_atom": 0}]}, "ground_state": {"method": "r²SCAN", "program": "dft", "energy_above_hull_meV_per_atom": 169}, "notes_on_the_results": {"notes": ["By their coarse meshes of k-points, the list's energies can be several meV off.", "Spins are parallel out to 3.43 Å, and opposed in all of the Pu–Pu pairs at 3.55 Å and in none of the Ag–Pu pairs at 3.69 Å. The spins form (001) layers 1.2 to 2.6 Å apart, three up and three down.", "This is the lowest state found from 15 collinear starts. The list's distances and energies, per Ag or Pu atom, are from rougher runs with fewer k-points, on the structure relaxed from parallel spins. With the full k-points, and relaxed only where that promised a gain, this state lies 3.6 meV per Ag or Pu atom below parallel spins. Relaxing this order promised next to no gain, so its structure is the one to which the parallel start relaxed. The list leaves out further states, from +2.2 up."]}}